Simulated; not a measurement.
{"formula": "HoCr6Ge6", "space_group": "Amm2", "property": "Raman spectrum", "method": {"name": "harmonic modes at Γ, from force constants by displacements in r²SCAN", "program": "Our DFT code, with our own scripts for the modes and their symmetries", "known_error": "In our tests on 8 metals, half of 23 measured Raman lines were met within 2.1%, but three were 13 to 15% off."}, "notes": ["Only a few kinds of bond are examined in naming a mode's motion, so it may also stretch others.", "The lines' areas aren't calculated.", "Scattering by magnons is left out.", "The k-points can move a metal's low modes far: in our tests a denser mesh raised one by half in one metal, and made a large imaginary one real in another.", "Our tests of these vibrations against measurement had no crystal with a partly filled 4f shell in the core.", "The remaining notes are on the crystal's structure and ground state.", "Ho is calculated as trivalent, with its 4f electrons held in the core, so their moment and levels are left out. Its PAW file is pslibrary's, regenerated with an added f projector that was set by agreement with VASP.", "r²SCAN puts the magnetic metals Cr, Fe and Co too low in energy beside many of their compounds, so one that has been made can seem unstable, most of all where that element is among its competing phases.", "r²SCAN can give a metal moments that are too large, or that the real one lacks, and can choose the wrong order.", "r²SCAN's large moments on Cr made several metals' volumes over 5% too large in our tests."], "caution": "Some of these results are doubtful; see the notes after them.", "structure": {"cell": {"a": 8.276, "b": 9.348, "c": 5.276}, "sites": [["Ho", "2a", 0, 0, 0], ["Cr", "4c", 0.2527, 0, 0.4789], ["Cr", "8f", 0.2505, 0.2437, 0.2613], ["Ge", "4c", 0.3466, 0, 0.9792], ["Ge", "4d", 0, 0.1619, 0.5073], ["Ge", "4e", 0.5, 0.1646, 0.5137]], "relaxed_in": "r²SCAN", "starting_structure": "a calculated one from the Materials Project"}, "values": {"lines_allowed_by_symmetry": 36, "strongest_line_cm-1": null, "strongest_line_percent_of_area": null, "strongest_line_efficiency_1e-9_per_cm_per_sr": null, "total_efficiency_1e-9_per_cm_per_sr": null, "lines": [{"frequency_cm-1": 81, "symmetry": "A1", "kinetic_energy_and_motion": "Ge 70%, Cr 29%"}, {"frequency_cm-1": 88, "symmetry": "B2", "kinetic_energy_and_motion": "Ho 62%, Ge 32%"}, {"frequency_cm-1": 93, "symmetry": "B1", "kinetic_energy_and_motion": "Ho 46%, Ge 36%, Cr 17%"}, {"frequency_cm-1": 97, "symmetry": "A1", "kinetic_energy_and_motion": "Ho 50%, Ge 47%"}, {"frequency_cm-1": 104, "symmetry": "B2", "kinetic_energy_and_motion": "Ge 80%, Cr 19%"}, {"frequency_cm-1": 110, "symmetry": "A2", "kinetic_energy_and_motion": "Ge 66%, Cr 34%"}, {"frequency_cm-1": 115, "symmetry": "B1", "kinetic_energy_and_motion": "Ge 69%, Cr 30%"}, {"frequency_cm-1": 122, "symmetry": "B2", "kinetic_energy_and_motion": "Ge 82%, Cr 17%"}, {"frequency_cm-1": 128, "symmetry": "A1", "kinetic_energy_and_motion": "Ge 90%"}, {"frequency_cm-1": 137, "symmetry": "B2", "kinetic_energy_and_motion": "Ge 86%"}, {"frequency_cm-1": 152, "symmetry": "B2", "kinetic_energy_and_motion": "Ge 75%, Cr 19%"}, {"frequency_cm-1": 153, "symmetry": "A1", "kinetic_energy_and_motion": "Ge 96%"}, {"frequency_cm-1": 163, "symmetry": "A1", "kinetic_energy_and_motion": "Ge 55%, Ho 25%, Cr 20%"}, {"frequency_cm-1": 163, "symmetry": "A2", "kinetic_energy_and_motion": "Cr 67%, Ge 33%; stretches Cr–Ge"}, {"frequency_cm-1": 165, "symmetry": "B1", "kinetic_energy_and_motion": "Cr 72%, Ge 23%; stretches Cr–Ge"}, {"frequency_cm-1": 174, "symmetry": "A2", "kinetic_energy_and_motion": "Ge 63%, Cr 37%"}, {"frequency_cm-1": 175, "symmetry": "B2", "kinetic_energy_and_motion": "Ge 57%, Cr 42%; stretches Cr–Ge"}, {"frequency_cm-1": 175, "symmetry": "A1", "kinetic_energy_and_motion": "Cr 93%"}, {"frequency_cm-1": 177, "symmetry": "B1", "kinetic_energy_and_motion": "Cr 85%, Ge 15%; stretches Cr–Ge"}, {"frequency_cm-1": 182, "symmetry": "B1", "kinetic_energy_and_motion": "Ge 59%, Ho 27%"}, {"frequency_cm-1": 187, "symmetry": "A1", "kinetic_energy_and_motion": "Ge 51%, Cr 46%; stretches Cr–Ge"}, {"frequency_cm-1": 198, "symmetry": "B1", "kinetic_energy_and_motion": "Ge 83%, Cr 16%; stretches Cr–Ge"}, {"frequency_cm-1": 215, "symmetry": "A2", "kinetic_energy_and_motion": "Cr 92%"}, {"frequency_cm-1": 224, "symmetry": "B1", "kinetic_energy_and_motion": "Cr 100%; stretches Cr–Ge"}, {"frequency_cm-1": 225, "symmetry": "A2", "kinetic_energy_and_motion": "Ge 57%, Cr 43%; stretches Cr–Ge"}, {"frequency_cm-1": 225, "symmetry": "B2", "kinetic_energy_and_motion": "Cr 83%, Ge 17%; stretches Cr–Ge"}, {"frequency_cm-1": 232, "symmetry": "A1", "kinetic_energy_and_motion": "Cr 63%, Ge 37%"}, {"frequency_cm-1": 240, "symmetry": "A2", "kinetic_energy_and_motion": "Cr 58%, Ge 42%; stretches Cr–Ge"}, {"frequency_cm-1": 249, "symmetry": "A1", "kinetic_energy_and_motion": "Ge 62%, Cr 38%"}, {"frequency_cm-1": 253, "symmetry": "B1", "kinetic_energy_and_motion": "Cr 83%, Ge 17%"}, {"frequency_cm-1": 262, "symmetry": "A1", "kinetic_energy_and_motion": "Cr 77%, Ge 22%; stretches Cr–Ge"}, {"frequency_cm-1": 267, "symmetry": "B2", "kinetic_energy_and_motion": "Cr 77%, Ge 23%; stretches Cr–Ge"}, {"frequency_cm-1": 269, "symmetry": "A1", "kinetic_energy_and_motion": "Cr 84%, Ge 16%; stretches Cr–Ge"}, {"frequency_cm-1": 293, "symmetry": "B2", "kinetic_energy_and_motion": "Cr 100%"}, {"frequency_cm-1": 295, "symmetry": "B1", "kinetic_energy_and_motion": "Ge 50%, Cr 50%; stretches Cr–Ge"}, {"frequency_cm-1": 328, "symmetry": "A2", "kinetic_energy_and_motion": "Cr 69%, Ge 31%; stretches Cr–Ge"}], "optical_modes_by_where_symmetry_allows_them": {"Raman": "7A2", "Raman and infrared": "11A1 + 9B1 + 9B2"}}, "ground_state": {"method": "r²SCAN", "program": "our DFT code", "energy_above_hull_meV_per_atom": 9, "magnetic_order_without_4f_moments": "antiferromagnetic"}, "notes_on_the_results": {"notes": ["In r²SCAN the crystal has no gap, so any laser would be in resonance.", "A separate calculation of its harmonic spectrum, by frozen waves, found no imaginary mode at its own wavevectors.", "The remaining notes are on the crystal's structure and ground state.", "The crystal's relaxation began in space group P6/mmm with 13 atoms in the primitive cell, and didn't keep that symmetry.", "A non-collinear magnetic order, of which none was calculated, is likely to be lower."]}, "run_times": {"this_property": ["Our DFT code, r²SCAN finite-difference Γ-point phonons with their ground state (26 atoms, 224 k-points, spin-polarised): 4.9 h on 16 vCPUs (Intel Xeon)."]}}